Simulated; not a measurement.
{"formula": "CsFeMo2O8", "space_group": "P-3m1", "property": "electric field gradients and quadrupole couplings", "method": {"name": "r²SCAN+U (U = 2.5 eV on Fe and 2.7 eV on Mo)", "program": "dft", "known_error": "In our tests on 74 crystals, none a known magnet or with a U, 83 quadrupole couplings lay typically 10% from the measured ones, but small ones can be far off, and in four salts with nearly degenerate d orbitals Fe's Mössbauer splittings were mostly 1.6 to 3 times too large."}, "notes": ["The gradients are for atoms at rest. Vzz is the tensor's principal value of largest size. A coupling is the size of eQVzz/h, for the isotope's tabulated quadrupole moment Q (Stone, IAEA, INDC(NDS)-0833, 2021). A site's number counts its element's sites in the structure's order.", "The gradients are those of the magnetic state, whose order, uneven filling of the orbitals or slight distortion can give a site a gradient or an asymmetry that the structure's symmetry forbids. Where it makes a site's atoms differ, the largest is given. An NQR line leaves out the hyperfine field of that order, which would split it.", "The remaining notes are on the crystal's structure and ground state.", "In our tests on oxides, the gap in r²SCAN with a U missed measured ones by 0.5 eV on average, and was about as often too wide as too narrow.", "r²SCAN+U can choose the wrong magnetic order, or give one to a crystal that really has none."], "caution": "The crystal's structure or ground state is in some doubt; see the notes after the results.", "structure": {"cell": {"a": 5.726, "c": 8.026}, "sites": [["Cs", "1a", 0, 0, 0], ["Fe", "1b", 0, 0, 0.5], ["Mo", "2d", "1/3", "2/3", 0.2856], ["O", "2d", "1/3", "2/3", 0.0708], ["O", "6i", 0.1626, 0.8374, 0.3535]], "relaxed_in": "r²SCAN+U (U = 2.5 eV on Fe and 2.7 eV on Mo)", "starting_structure": "a calculated one from the Materials Project"}, "values": {"sites": {"Cs": {"Vzz_1e21_V_per_m2": -3.92, "asymmetry": 0.0, "isotope": "133Cs", "quadrupole_coupling_size_MHz": 0.325, "highest_NQR_line_MHz": 0.07}, "Fe": {"Vzz_1e21_V_per_m2": -0.37, "asymmetry": 0.03}, "Mo": {"Vzz_1e21_V_per_m2": 2.38, "asymmetry": 0.01, "isotope": "95Mo", "quadrupole_coupling_size_MHz": 1.26, "highest_NQR_line_MHz": 0.379}, "O1": {"Vzz_1e21_V_per_m2": 1.03, "asymmetry": 0.01, "Vzz_axis": "along c (towards a neighbouring Mo)", "isotope": "17O", "quadrupole_coupling_size_MHz": 0.639, "highest_NQR_line_MHz": 0.192}, "O2": {"Vzz_1e21_V_per_m2": 4.33, "asymmetry": 0.26, "Vzz_axis": "towards a neighbouring Mo", "isotope": "17O", "quadrupole_coupling_size_MHz": 2.68, "highest_NQR_line_MHz": 0.793}}}, "ground_state": {"method": "r²SCAN+U", "program": "dft", "energy_above_hull_meV_per_atom": 0, "magnetic_order": "antiferromagnetic", "kind_of_order_is_decided_in_this_method": false}, "notes_on_the_results": {"notes": ["By Löwdin's projections, O1's p orbital along the axis of Vzz holds 1.52 electrons, and the two across it 1.59 each on average; O2's p orbital along the axis of Vzz holds 1.56 electrons, and the two across it 1.68 each on average. These counts move charge from anions to cations, so they compare only between sites with like neighbours, and to about 0.03 electron. In our tests an imbalance of under 0.2 electron followed the gradient poorly.", "The remaining notes are on the crystal's structure and ground state.", "The magnetic order is undecided, since the lowest states are too close to rank with confidence.", "The gap depends on the order: in r²SCAN+U and on the same k-points, another state, with a net moment of 5.0 μB per formula unit, has a gap that is 0.20 eV narrower."]}, "run_times": {"this_property": ["r²SCAN+U single point with electric field gradients (24 atoms, 144 k-points, spin-polarised): 30 s on 16 vCPUs (AMD EPYC).", "r²SCAN+U single point (24 atoms, 144 k-points, spin-polarised): 36 s on 16 vCPUs (AMD EPYC).", "Together these used 18 vCPU-minutes."]}}